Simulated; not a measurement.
{"formula": "Sr2AgIn2", "space_group": "C2/m", "property": "relaxed structure and formation energy", "method": {"name": "r²SCAN", "program": "dft", "known_error": "On alloys and other crystals with few anions or none in our tests, it missed measured formation enthalpies by 0.05 eV per atom and volumes by 1.5% on average. Its competing phases and elements may have used any of our builds. Put on one zero, their energies agreed within 0.13 meV per atom in nine of ten, but about one magnetic run in fifty ended in another state."}, "notes": ["A learned potential took the relaxation's first steps, and DFT finished it. No distortion of lower symmetry was looked for, except any that an order of spins or orbitals brings, so the crystal may be unstable against one.", "The hull is built from a list of measured and predicted phases of these elements, in the same method. Most of those were relaxed by a learned potential and then loosely by DFT, which in a few left the potential's cell as it was.", "In our tests the cohesive energies of 22 transition metals missed by 0.4 eV per atom on average, and a compound carries its elements' errors in proportion.", "The states at the Fermi level are averaged over about 0.1 eV.", "A label such as Sr1 counts that element's sites, in the structure's order.", "The formation energy is relative to fcc Sr (ferromagnetic in r²SCAN, unlike the real metal; the moments lower that metal by about 8 meV per Sr atom), fcc Ag and tetragonal In.", "Our list of phases has no other structure of this formula, so none was compared."], "structure": {"cell": {"a": 11.538, "b": 4.985, "c": 12.161, "beta": 117.65}, "sites": [["Sr", "4i", 0.0136, 0, 0.3334], ["Sr", "4i", 0.1947, 0, 0.1133], ["Ag", "4i", 0.2758, 0, 0.651], ["In", "4i", 0.3525, 0, 0.4385], ["In", "4i", 0.4903, 0, 0.115]], "relaxed_in": "r²SCAN", "before_relaxation": {"source": "a calculated one from the Alexandria database", "space_group": "C2/m", "cell": {"a": 11.635, "b": 5.002, "c": 12.179, "beta": 117.23}, "sites": [["Sr", "4i", 0.012, 0, 0.3331], ["Sr", "4i", 0.1933, 0, 0.1129], ["Ag", "4i", 0.2773, 0, 0.6533], ["In", "4i", 0.3523, 0, 0.4389], ["In", "4i", 0.4875, 0, 0.1155]]}}, "values": {"formation_energy_eV_per_atom": -0.465, "energy_above_hull_meV_per_atom": 36, "cohesive_energy_eV_per_atom": 2.72, "band_gap_eV": 0.0, "states_at_fermi_level_per_eV_per_atom": 0.55, "unenhanced_sommerfeld_coefficient_mJ_per_K2_per_mol_of_atoms": 1.3, "density_g_per_cm3": 5.5, "volume_Å3_per_atom": 30.98, "magnetic_order": "none", "dimensions_of_bonding": 3, "is_polar": false, "nearest_neighbours_Å": {"Ag–In": 2.84, "Sr–In": 3.4, "Sr–Ag": 3.42}, "neighbours": {"Sr1": "4 Ag (2 at 3.42, 1 at 3.43 and 1 at 3.64 Å), 7 In (3 at 3.51, 2 at 3.56 and 2 at 3.67 Å) and 4 Sr (1 at 4.09, 1 at 4.21 and 2 at 4.22 Å)", "Sr2": "6 In at 3.40 to 3.60 Å, 2 Ag at 3.69 Å and 6 Sr at 4.04 to 4.32 Å", "Ag": "4 In (2 at 2.84, 1 at 2.87 and 1 at 3.10 Å) and 6 Sr at 3.42 to 3.69 Å", "In1": "3 Ag (2 at 2.84 and 1 at 3.10 Å), 1 In at 3.02 Å and 6 Sr (1 at 3.50, 3 at 3.51 and 2 at 3.67 Å)", "In2": "1 Ag at 2.87 Å, 1 In at 2.91 Å (Ag–In–In 120°) and 7 Sr at 3.40 to 3.60 Å"}, "lowest_mixture_of_other_formulas": [{"formula": "SrAgIn", "space_group": "Imm2", "share_of_atoms": 0.6, "formation_energy_eV_per_atom": -0.459, "structure_is_from": "OQMD"}, {"formula": "SrIn", "space_group": "Fdd2", "share_of_atoms": 0.4, "formation_energy_eV_per_atom": -0.564, "structure_is_from": "the Materials Project"}], "energy_above_that_mixture_meV_per_atom": 36}, "notes_on_the_results": {"notes": ["The relaxed crystal is itself among the listed phases, one from Alexandria.", "No lower state came from starting with parallel or opposed spins."]}, "run_times": {"relaxation_and_ground_state": ["The learned potential PET-MAD, first guess at the structure, which DFT may not use (10 atoms): 11 s on 4 vCPUs (AMD EPYC).", "r²SCAN single point, 3 runs (10 atoms): from 17 s (120 k-points, light settings) to 32 s (40 k-points, spin-polarised) on 4 vCPUs (AMD EPYC), summing to 66 s.", "r²SCAN single point, 9 runs: from 11 s (10 atoms, 120 k-points, spin-polarised, light settings) to 36 s (20 atoms, 72 k-points, spin-polarised, light settings) on 16 vCPUs (AMD EPYC), summing to 2.5 min.", "r²SCAN relaxation (10 atoms, 128 k-points, 6 steps): 15 s on 16 vCPUs (AMD EPYC).", "r²SCAN single point with band energies (10 atoms, 192 k-points, bands at 236 k-points): 22 s on 16 vCPUs (AMD EPYC).", "Together these used 55 vCPU-minutes."]}}